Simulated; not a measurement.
{"formula": "Sc4PdPt2Ag", "space_group": "R-3m", "property": "electric field gradients and quadrupole couplings", "method": {"name": "r²SCAN", "program": "dft", "known_error": "In our tests on 74 crystals, 83 quadrupole couplings of various elements lay typically 10% from the measured ones, and within 25% four times in five, though small ones can be far off."}, "notes": ["Spin–orbit coupling is left out, which can move the gradients at and beside Pt. In our tests it moved some heavy elements' by next to nothing, and Bi's in Bi₂Se₃ by over half."], "caution": "Some of these results are doubtful; see the notes after them.", "structure": {"cell": {"a": 4.683, "c": 22.958}, "sites": [["Sc", "6c", 0, 0, 0.1227], ["Sc", "6c", 0, 0, 0.373], ["Pd", "3a", 0, 0, 0], ["Pt", "6c", 0, 0, 0.2498], ["Ag", "3b", 0, 0, 0.5]], "relaxed_in": "r²SCAN", "starting_structure": "a calculated one from the Alexandria database"}, "values": {"sites": null}, "ground_state": {"method": "r²SCAN", "program": "dft", "energy_above_hull_meV_per_atom": 7, "magnetic_order": "none"}, "notes_on_the_results": {"notes": ["The gradients are for atoms at rest. Vzz is the tensor's principal value of largest size, in 10²¹ V/m², and η its asymmetry. A site's number counts its element's sites in the structure's order. None is given as a value, since a gradient at Pt didn't settle.", "The gradient at Pt didn't settle, since its Vzz of about +0.17 changes by 0.08 on a coarser mesh of k-points.", "Vzz at other sites: Sc1 −0.31, Sc2 +0.37, Pd +0.58, Ag −0.60.", "At another element's site that isn't called unsure, a coarser mesh of k-points may change the gradient by up to a quarter, or by 0.04 × 10²¹ V/m² where it is small."]}, "run_times": {"this_property": ["r²SCAN single point with electric field gradients (8 atoms, 2,916 k-points, 800 eV cutoff): 35 s on 16 vCPUs (AMD EPYC).", "r²SCAN single point with electric field gradients (8 atoms, 1,372 k-points, 800 eV cutoff): 55 s on 4 vCPUs (AMD EPYC).", "Together these used 13 vCPU-minutes."]}}